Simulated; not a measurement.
{"material": "P4/mmm FePt(001) on P2₁/c Co₂Al₉(001)", "family": "joints between two conductors", "design": {"substrate": "Co2Al9", "film": "FePt", "fit": 1}, "method": "One abrupt interface between two stoichiometric slabs in vacuum, at 0 K, with the film strained to the substrate. Indices are on the axes of each space group's standard setting. Each crystal was relaxed beforehand in r²SCAN+rVV10 in VASP. The learned potential PET-MAD ranked its faces and endings, and with D3 chose the arrangement, and but for magnetic metals and some other magnets set the film's thinning and inner displacements and each slab's far face, which DFT holds as they are. r²SCAN+rVV10 in our DFT code (PAW, 480 eV, dipole correction) relaxed up to 6 Å on each side of the interface, and the same atoms of each slab alone, for up to three pairs of endings. The values are those of the pair with the highest work of separation less the cost of its two cuts, which is the potential's less what the bare slabs gain in DFT.", "check_against_measurements": {"summary": "The works were compared with published values for 30 pairs. The 6 pairs of solid elements, whose values rest on estimated surface energies, were 0.27 J/m² off (root mean square), but the 24 of a metal on a carbide, nitride or boride, mostly measured as liquid drops and then raised by 28% (the median by which the solid metals' calculated surface energies exceed their liquids' measured surface tensions), were 1.3 J/m² too high on average, and their differences hardly beat predicting none (1.15 against 1.26 J/m²). The work functions of 41 faces, nearly all of elements, were 0.31 eV off, and 0.11 eV too low on average. Works between other compounds, and the distance, are unchecked. About a fifth of the library was added after this comparison: most of its magnets, ordered alloys and semimetals, every crystal of over 24 atoms, and those with Pr, Nd or a noble gas.", "properties": {"work of separation": {"bar": "missed, with an error in a change of 1.18 J/m², against a bar of 0.45 and 1.44 for predicting no change", "least_change_taken_as_resolved": "1.45 J/m²"}, "contact potential": {"bar": "missed, with an error in a change of 0.41 eV, against a bar of 0.30 and 0.82 for predicting no change", "least_change_taken_as_resolved": "0.45 eV"}}}, "warnings": ["Nothing tests how far the two crystals would react in time, or whether this interface could be grown. Other faces, endings or oxygen contents can give very different values."], "substrate": {"formula": "Co2Al9", "space_group": "P2_1/c", "lattice_lengths_A": [6.127, 6.216, 8.448], "face": "(001)", "cells_in_the_ending": 1, "outer_planes_before_relaxing": "Al, Al₃ at 0.4 Å, Al at 0.7 Å, Co at 1.8 Å", "on_the_relaxed_bare_face": "each element's outermost atom lies at a depth of 0.0 Å for Al and 1.3 Å for Co", "bare_work_function_eV": 4.13}, "film": {"formula": "FePt", "space_group": "P4/mmm", "lattice_lengths_A": [2.727, 2.727, 3.709], "face": "(001)", "cells_in_the_ending": 1, "outer_planes_before_relaxing": "Pt, Fe at 1.9 Å", "on_the_relaxed_bare_face": "each element's outermost atom lies at a depth of 0.0 Å for Pt and 1.7 Å for Fe", "note": "The lattice lengths are the unstrained crystal's, and the bare levels the strained film's.", "bare_work_function_eV": 5.21}, "fit": "5 cells of FePt(001) on 1 of Co₂Al₉(001), with [2-10] along [100], in 38.1 Å² and 73 atoms; the film is strained by +1.9% and +0.5% in the plane and −1.3% along its normal", "values": {"work_of_separation_J_per_m2": 5.2, "shortest_distance_across_A": 2.53, "contact_potential_eV": 1.08}, "standard_errors": {}, "definitions": {"work_of_separation_J_per_m2": "The energy to part the interface into two relaxed slabs, with the film still strained.", "shortest_distance_across_A": "The shortest distance between an atom of the substrate and one of the film.", "contact_potential_eV": "The film's work function less the substrate's, on the bare faces that join."}, "search": ["the learned potential PET-MAD, with D3's dispersion, relaxed 64 placings of 4 pairs of endings, and has a work of separation of 5.13 J/m² for this one", "Co₂Al₉ ends, before relaxing and in one cell of its face, in Al, Al₃ at 0.4 Å, Al at 0.7 Å, Co at 1.8 Å", "FePt ends, before relaxing and in one cell of its face, in Pt, Fe at 1.9 Å", "the potential has no spin, and was given Cr in place of Fe", "in the search, ferromagnetic FePt kept its bulk's structure throughout"], "other_endings": ["in the same DFT with FePt ending in Fe, Pt at 1.9 Å, which ranks 0.61 J/m² behind: contact potential +0.36 eV and work of separation 4.68 J/m², with a bare work function of 4.49 eV for FePt and Fe–Al nearest across (its joined cell's furthest atom, of Al, moved 0.31 Å)", "in the same DFT with Co₂Al₉ ending in Co, Al₂ at 0.5 Å, Al₂ at 0.9 Å, Co at 1.4 Å and FePt ending in Fe, Pt at 1.9 Å, which ranks 0.76 J/m² behind: contact potential +0.08 eV and work of separation 4.53 J/m², with a bare work function of 4.41 eV for Co₂Al₉, a bare work function of 4.49 eV for FePt and Fe–Co nearest across (its joined cell's furthest atom, of Al, moved 0.33 Å)"], "bonding": "shortest distance across 2.53 Å (Pt–Al, the film's atom first); contacts within 1.17 times their covalent radii and 0.7 Å of both atoms' shortest: Pt–Al 52.5 per nm² at 2.53–2.77 Å", "structure": {"cell_A": [[6.127, 0.0, 0.0], [0.0, 6.216, 0.0], [0.0, 0.0, 40.32]], "symbols": "Co Al Al Al Al Co Al Al Al Al Al Co Al Al Al Al Co Al Al Al Al Al Co Al Al Al Al Co Al Al Al Al Al Fe Pt Fe Pt Fe Pt Fe Pt Fe Pt Fe Pt Fe Pt Fe Pt Fe Pt Fe Pt Fe Pt Fe Pt Fe Pt Fe Pt Fe Pt Fe Pt Fe Pt Fe Pt Fe Pt Fe Pt", "substrate_atoms": 33, "positions_from_the_learned_potential_A": [[0.54, 2.34, 7.4], [4.91, 0.93, 7.54], [1.91, 0.56, 7.59], [2.31, 3.7, 7.82], [5.25, 4.05, 7.83], [3.6, 5.52, 8.61], [0.5, 2.43, 9.68], [3.0, 1.25, 10.02], [5.33, 6.16, 10.06], [1.66, 5.06, 10.1], [4.02, 3.79, 10.39], [0.99, 0.73, 11.42], [5.01, 1.82, 11.93], [1.91, 2.89, 11.97], [3.09, 6.0, 12.28], [6.11, 4.9, 12.29], [4.0, 3.84, 12.83], [0.9, 0.69, 13.88], [3.34, 1.88, 14.15], [5.76, 3.08, 14.22], [2.03, 4.3, 14.21], [4.49, 5.53, 14.56], [1.39, 2.39, 15.67], [5.44, 1.32, 16.17], [2.35, 0.26, 16.19], [3.5, 3.34, 16.33], [0.46, 4.51, 16.35], [4.45, 5.48, 16.97], [1.37, 2.4, 18.16], [3.85, 1.17, 18.37], [0.16, 6.13, 18.41], [2.58, 4.93, 18.39], [5.03, 3.64, 18.44], [0.15, 6.14, 32.92], [5.66, 1.79, 31.09], [0.15, 6.14, 29.26], [5.66, 1.79, 27.43], [0.15, 6.14, 25.6], [5.66, 1.79, 23.77], [0.15, 6.14, 21.94], [5.66, 1.79, 20.11], [1.37, 2.41, 32.92], [0.76, 4.28, 31.09], [1.37, 2.41, 29.26], [0.76, 4.28, 27.43], [1.37, 2.41, 25.6], [0.76, 4.28, 23.77], [1.37, 2.41, 21.94], [0.76, 4.28, 20.11], [3.83, 1.17, 32.92], [3.21, 3.03, 31.09], [3.83, 1.17, 29.26], [3.21, 3.03, 27.43], [3.83, 1.17, 25.6], [3.21, 3.03, 23.77], [3.83, 1.17, 21.94], [3.21, 3.03, 20.11], [5.05, 3.65, 32.92], [4.44, 5.52, 31.09], [5.05, 3.65, 29.26], [4.44, 5.52, 27.43], [5.05, 3.65, 25.6], [4.44, 5.52, 23.77], [5.05, 3.65, 21.94], [4.44, 5.52, 20.11], [2.6, 4.9, 32.92], [1.99, 0.55, 31.09], [2.6, 4.9, 29.26], [1.99, 0.55, 27.43], [2.6, 4.9, 25.6], [1.99, 0.55, 23.77], [2.6, 4.9, 21.94], [1.99, 0.55, 20.11]], "relaxed_positions_A": [[0.54, 2.34, 7.4], [4.91, 0.93, 7.54], [1.91, 0.56, 7.59], [2.31, 3.7, 7.82], [5.25, 4.05, 7.83], [3.6, 5.52, 8.61], [0.5, 2.43, 9.68], [3.0, 1.25, 10.02], [5.33, 6.16, 10.06], [1.66, 5.06, 10.1], [4.02, 3.79, 10.39], [0.99, 0.73, 11.42], [5.01, 1.82, 11.93], [1.91, 2.89, 11.97], [3.09, 6.0, 12.28], [6.11, 4.9, 12.29], [4.0, 3.84, 12.83], [0.9, 0.69, 13.9], [3.33, 1.89, 14.17], [5.75, 3.09, 14.23], [2.02, 4.29, 14.22], [4.48, 5.54, 14.59], [1.38, 2.4, 15.67], [5.42, 1.34, 16.25], [2.33, 0.27, 16.25], [3.48, 3.33, 16.38], [0.44, 4.49, 16.41], [4.42, 5.48, 17.03], [1.35, 2.39, 18.19], [3.84, 1.17, 18.43], [0.13, 6.11, 18.47], [2.55, 4.93, 18.46], [5.0, 3.64, 18.51], [0.12, 6.14, 33.0], [5.64, 1.79, 31.17], [0.12, 6.14, 29.34], [5.64, 1.79, 27.51], [0.12, 6.14, 25.68], [5.64, 1.79, 23.85], [0.13, 6.13, 22.03], [5.65, 1.79, 20.13], [1.35, 2.41, 33.0], [0.74, 4.27, 31.17], [1.35, 2.41, 29.34], [0.74, 4.27, 27.51], [1.35, 2.41, 25.68], [0.73, 4.27, 23.85], [1.35, 2.4, 22.05], [0.74, 4.25, 20.15], [3.8, 1.17, 33.0], [3.19, 3.03, 31.17], [3.8, 1.17, 29.34], [3.19, 3.03, 27.51], [3.8, 1.17, 25.68], [3.19, 3.03, 23.85], [3.8, 1.17, 22.02], [3.15, 3.02, 20.13], [5.03, 3.65, 33.0], [4.41, 5.52, 31.17], [5.03, 3.65, 29.34], [4.41, 5.52, 27.51], [5.03, 3.65, 25.68], [4.41, 5.52, 23.86], [5.01, 3.64, 22.02], [4.4, 5.52, 20.16], [2.57, 4.9, 33.0], [1.96, 0.54, 31.17], [2.57, 4.9, 29.34], [1.96, 0.54, 27.51], [2.57, 4.9, 25.68], [1.96, 0.54, 23.86], [2.57, 4.91, 22.03], [1.95, 0.57, 20.1]], "largest_force_eV_per_A": 0.033}, "run_times": ["structure search with the learned potential PET-MAD and D3 (73 atoms): 173 s on 16 vCPUs (AMD EPYC).", "r²SCAN+rVV10 relaxation of a slab in our DFT code, 7 runs (33 to 73 atoms): 57 to 1,671 s each on 16 vCPUs (Intel Xeon).", "r²SCAN+rVV10 single point of a slab in our DFT code, 7 runs (33 to 73 atoms): 36 to 1,817 s each on 16 vCPUs (Intel Xeon)."]}